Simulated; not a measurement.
{"formula": "Cs2CrH4F10", "space_group": "P2_1/c", "property": "infrared spectrum", "method": {"name": "r²SCAN+U (U = 1 eV on Cr), from the harmonic vibrations at Γ and the Born charges, with those charges from Berry phases, and with the electronic permittivity in HSE06", "program": "dft", "known_error": "In our tests of r²SCAN on 200 measured infrared and Raman lines of 41 crystals, half of the frequencies were within 1.6% and nine in ten within 7%, soft ones worst, but no intensity was compared with a measurement; none of those tests was on a magnet."}, "notes": ["In our tests HSE06's electronic permittivity was 5% below the measured one in MnO, and 7 to 25% below PBEsol+U's in four oxides.", "By symmetry, the optical modes are 24Ag + 24Bg, seen in Raman spectra alone; and 26Au + 25Bu, seen in infrared spectra alone.", "Only a few kinds of bond are examined in naming a mode's motion, so it may also stretch others.", "The lines are at their harmonic, transverse frequencies. Stability away from Γ wasn't calculated. Intensities are areas, averaged over directions and for a mole of the formula as it's written. A relative one has the largest as 100, and is null where symmetry forbids the line. Brackets give the direction of the field that is absorbed. Only the main shares of the kinetic energy are given.", "The remaining notes are on the crystal's structure and ground state.", "In our tests on five chlorides and bromides, the gap in r²SCAN with a U was up to 1.5 eV too narrow. We have tested no fluoride, whose gap may be several eV too narrow.", "r²SCAN+U can choose the wrong magnetic order, or give one to a crystal that really has none."], "caution": "Some of these results are doubtful; see the notes after them.", "structure": {"cell": {"a": 7.648, "b": 6.957, "c": 10.368, "beta": 115.69}, "sites": [["Cs", "4e", 0.3632, 0.2193, 0.8347], ["Cr", "2a", 0, 0, 0], ["H", "4e", 0.1755, 0.6, 1.0022], ["H", "4e", 0.2221, 0.6996, 0.7661], ["F", "4e", 0.02, 0.7446, 0.4454], ["F", "4e", 0.047, 0.5876, 0.6834], ["F", "4e", 0.2564, 0.0314, 0.0605], ["F", "4e", 0.2779, 0.5072, 0.0378], ["F", "4e", 0.3436, 0.7335, 0.3195]], "relaxed_in": "r²SCAN+U (U = 1 eV on Cr)", "starting_structure": "a calculated one from the Materials Project"}, "values": {"infrared_active_lines": 51, "strongest_line_cm-1": 3081, "its_intensity_km_per_mol": 3762, "total_intensity_km_per_mol": 14309, "highest_polar_longitudinal_frequency_cm-1": 3388, "lines": [{"frequency_cm-1": 32, "symmetry": "Ag", "relative_intensity": null, "raman_active": true, "kinetic_energy": "F 57%, Cs 43%"}, {"frequency_cm-1": 44, "symmetry": "Au (∥ b)", "relative_intensity": 0, "raman_active": false, "kinetic_energy": "Cs 67%, F 23%"}, {"frequency_cm-1": 44, "symmetry": "Bu (⊥ b)", "relative_intensity": 0, "raman_active": false, "kinetic_energy": "Cs 85%"}, {"frequency_cm-1": 45, "symmetry": "Bg", "relative_intensity": null, "raman_active": true, "kinetic_energy": "F 94%"}, {"frequency_cm-1": 47, "symmetry": "Bg", "relative_intensity": null, "raman_active": true, "kinetic_energy": "Cs 82%, F 18%"}, {"frequency_cm-1": 48, "symmetry": "Au (∥ b)", "relative_intensity": 0, "raman_active": false, "kinetic_energy": "Cs 69%, F 22%"}, {"frequency_cm-1": 49, "symmetry": "Ag", "relative_intensity": null, "raman_active": true, "kinetic_energy": "Cs 73%, F 27%"}, {"frequency_cm-1": 55, "symmetry": "Ag", "relative_intensity": null, "raman_active": true, "kinetic_energy": "Cs 75%, F 25%"}, {"frequency_cm-1": 56, "symmetry": "Bu (⊥ b)", "relative_intensity": 0, "raman_active": false, "kinetic_energy": "F 71%, Cr 25%"}, {"frequency_cm-1": 57, "symmetry": "Bg", "relative_intensity": null, "raman_active": true, "kinetic_energy": "Cs 95%"}, {"frequency_cm-1": 63, "symmetry": "Ag", "relative_intensity": null, "raman_active": true, "kinetic_energy": "Cs 61%, F 38%"}, {"frequency_cm-1": 66, "symmetry": "Au (∥ b)", "relative_intensity": 0, "raman_active": false, "kinetic_energy": "F 50%, Cs 34%, Cr 15%"}, {"frequency_cm-1": 72, "symmetry": "Ag", "relative_intensity": null, "raman_active": true, "kinetic_energy": "F 79%, Cs 19%", "motion": "shifts HF groups"}, {"frequency_cm-1": 74, "symmetry": "Bu (⊥ b)", "relative_intensity": 0, "raman_active": false, "kinetic_energy": "F 86%", "motion": "shifts HF groups"}, {"frequency_cm-1": 74, "symmetry": "Bg", "relative_intensity": null, "raman_active": true, "kinetic_energy": "F 86%"}, {"frequency_cm-1": 74, "symmetry": "Bg", "relative_intensity": null, "raman_active": true, "kinetic_energy": "Cs 76%, F 24%"}, {"frequency_cm-1": 78, "symmetry": "Ag", "relative_intensity": null, "raman_active": true, "kinetic_energy": "F 89%", "motion": "shifts HF groups"}, {"frequency_cm-1": 79, "symmetry": "Bu (⊥ b)", "relative_intensity": 2, "raman_active": false, "kinetic_energy": "Cs 47%, F 45%"}, {"frequency_cm-1": 80, "symmetry": "Au (∥ b)", "relative_intensity": 0, "raman_active": false, "kinetic_energy": "F 72%"}, {"frequency_cm-1": 85, "symmetry": "Au (∥ b)", "relative_intensity": 0, "raman_active": false, "kinetic_energy": "F 58%, Cs 26%, Cr 16%"}, {"frequency_cm-1": 87, "symmetry": "Bu (⊥ b)", "relative_intensity": 2, "raman_active": false, "kinetic_energy": "Cs 43%, F 42%"}, {"frequency_cm-1": 88, "symmetry": "Bg", "relative_intensity": null, "raman_active": true, "kinetic_energy": "F 80%, Cs 19%", "motion": "shifts HF groups"}, {"frequency_cm-1": 88, "symmetry": "Au (∥ b)", "relative_intensity": 0, "raman_active": false, "kinetic_energy": "F 67%, Cs 23%"}, {"frequency_cm-1": 89, "symmetry": "Ag", "relative_intensity": null, "raman_active": true, "kinetic_energy": "F 96%"}, {"frequency_cm-1": 91, "symmetry": "Bu (⊥ b)", "relative_intensity": 0, "raman_active": false, "kinetic_energy": "F 87%", "motion": "shifts HF groups"}, {"frequency_cm-1": 91, "symmetry": "Au (∥ b)", "relative_intensity": 0, "raman_active": false, "kinetic_energy": "F 87%", "motion": "shifts HF groups"}, {"frequency_cm-1": 96, "symmetry": "Bg", "relative_intensity": null, "raman_active": true, "kinetic_energy": "F 97%"}, {"frequency_cm-1": 102, "symmetry": "Au (∥ b)", "relative_intensity": 0, "raman_active": false, "kinetic_energy": "F 96%", "motion": "shifts HF groups"}, {"frequency_cm-1": 102, "symmetry": "Bg", "relative_intensity": null, "raman_active": true, "kinetic_energy": "F 97%", "motion": "shifts HF groups"}, {"frequency_cm-1": 103, "symmetry": "Ag", "relative_intensity": null, "raman_active": true, "kinetic_energy": "F 90%"}, {"frequency_cm-1": 106, "symmetry": "Bg", "relative_intensity": null, "raman_active": true, "kinetic_energy": "F 95%", "motion": "shifts HF groups"}, {"frequency_cm-1": 117, "symmetry": "Ag", "relative_intensity": null, "raman_active": true, "kinetic_energy": "F 94%", "motion": "shifts HF groups"}, {"frequency_cm-1": 118, "symmetry": "Bu (⊥ b)", "relative_intensity": 0, "raman_active": false, "kinetic_energy": "F 92%", "motion": "shifts HF groups"}, {"frequency_cm-1": 122, "symmetry": "Bu (⊥ b)", "relative_intensity": 0, "raman_active": false, "kinetic_energy": "F 94%", "motion": "shifts HF groups"}, {"frequency_cm-1": 123, "symmetry": "Ag", "relative_intensity": null, "raman_active": true, "kinetic_energy": "F 94%", "motion": "shifts HF groups"}, {"frequency_cm-1": 125, "symmetry": "Bg", "relative_intensity": null, "raman_active": true, "kinetic_energy": "F 95%", "motion": "shifts HF groups"}, {"frequency_cm-1": 126, "symmetry": "Au (∥ b)", "relative_intensity": 0, "raman_active": false, "kinetic_energy": "F 93%", "motion": "shifts HF groups"}, {"frequency_cm-1": 154, "symmetry": "Bu (⊥ b)", "relative_intensity": 0, "raman_active": false, "kinetic_energy": "F 96%", "motion": "shifts HF groups"}, {"frequency_cm-1": 155, "symmetry": "Au (∥ b)", "relative_intensity": 0, "raman_active": false, "kinetic_energy": "F 96%", "motion": "shifts HF groups"}, {"frequency_cm-1": 171, "symmetry": "Au (∥ b)", "relative_intensity": 0, "raman_active": false, "kinetic_energy": "F 98%"}, {"frequency_cm-1": 172, "symmetry": "Bu (⊥ b)", "relative_intensity": 0, "raman_active": false, "kinetic_energy": "F 99%"}, {"frequency_cm-1": 199, "symmetry": "Au (∥ b)", "relative_intensity": 0, "raman_active": false, "kinetic_energy": "F 97%"}, {"frequency_cm-1": 199, "symmetry": "Bu (⊥ b)", "relative_intensity": 0, "raman_active": false, "kinetic_energy": "F 97%"}, {"frequency_cm-1": 202, "symmetry": "Bg", "relative_intensity": null, "raman_active": true, "kinetic_energy": "F 96%", "motion": "shifts HF groups"}, {"frequency_cm-1": 204, "symmetry": "Ag", "relative_intensity": null, "raman_active": true, "kinetic_energy": "F 97%", "motion": "shifts HF groups"}, {"frequency_cm-1": 231, "symmetry": "Ag", "relative_intensity": null, "raman_active": true, "kinetic_energy": "F 97%"}, {"frequency_cm-1": 233, "symmetry": "Bg", "relative_intensity": null, "raman_active": true, "kinetic_energy": "F 97%"}, {"frequency_cm-1": 242, "symmetry": "Au (∥ b)", "relative_intensity": 1, "raman_active": false, "kinetic_energy": "F 83%"}, {"frequency_cm-1": 244, "symmetry": "Bu (⊥ b)", "relative_intensity": 0, "raman_active": false, "kinetic_energy": "F 84%"}, {"frequency_cm-1": 260, "symmetry": "Bu (⊥ b)", "relative_intensity": 0, "raman_active": false, "kinetic_energy": "F 82%, Cr 17%"}, {"frequency_cm-1": 260, "symmetry": "Ag", "relative_intensity": null, "raman_active": true, "kinetic_energy": "F 99%"}, {"frequency_cm-1": 262, "symmetry": "Bg", "relative_intensity": null, "raman_active": true, "kinetic_energy": "F 99%"}, {"frequency_cm-1": 264, "symmetry": "Au (∥ b)", "relative_intensity": 0, "raman_active": false, "kinetic_energy": "F 81%, Cr 17%"}, {"frequency_cm-1": 308, "symmetry": "Au (∥ b)", "relative_intensity": 0, "raman_active": false, "kinetic_energy": "F 80%, Cr 18%"}, {"frequency_cm-1": 310, "symmetry": "Bu (⊥ b)", "relative_intensity": 0, "raman_active": false, "kinetic_energy": "F 79%, Cr 20%"}, {"frequency_cm-1": 330, "symmetry": "Ag", "relative_intensity": null, "raman_active": true, "kinetic_energy": "F 99%"}, {"frequency_cm-1": 335, "symmetry": "Bg", "relative_intensity": null, "raman_active": true, "kinetic_energy": "F 98%"}, {"frequency_cm-1": 346, "symmetry": "Au (∥ b)", "relative_intensity": 0, "raman_active": false, "kinetic_energy": "F 86%"}, {"frequency_cm-1": 349, "symmetry": "Bu (⊥ b)", "relative_intensity": 1, "raman_active": false, "kinetic_energy": "F 86%"}, {"frequency_cm-1": 353, "symmetry": "Ag", "relative_intensity": null, "raman_active": true, "kinetic_energy": "F 97%"}, {"frequency_cm-1": 358, "symmetry": "Bg", "relative_intensity": null, "raman_active": true, "kinetic_energy": "F 97%"}, {"frequency_cm-1": 373, "symmetry": "Au (∥ b)", "relative_intensity": 0, "raman_active": false, "kinetic_energy": "F 92%"}, {"frequency_cm-1": 380, "symmetry": "Bu (⊥ b)", "relative_intensity": 2, "raman_active": false, "kinetic_energy": "F 92%"}, {"frequency_cm-1": 466, "symmetry": "Ag", "relative_intensity": null, "raman_active": true, "kinetic_energy": "F 99%", "motion": "stretches Cr–F"}, {"frequency_cm-1": 479, "symmetry": "Bg", "relative_intensity": null, "raman_active": true, "kinetic_energy": "F 98%", "motion": "stretches Cr–F"}, {"frequency_cm-1": 499, "symmetry": "Bg", "relative_intensity": null, "raman_active": true, "kinetic_energy": "F 100%", "motion": "stretches Cr–F"}, {"frequency_cm-1": 500, "symmetry": "Ag", "relative_intensity": null, "raman_active": true, "kinetic_energy": "F 99%", "motion": "stretches Cr–F"}, {"frequency_cm-1": 545, "symmetry": "Bu (⊥ b)", "relative_intensity": 14, "raman_active": false, "kinetic_energy": "Cr 52%, F 48%", "motion": "stretches Cr–F"}, {"frequency_cm-1": 552, "symmetry": "Au (∥ b)", "relative_intensity": 15, "raman_active": false, "kinetic_energy": "F 50%, Cr 49%", "motion": "stretches Cr–F"}, {"frequency_cm-1": 575, "symmetry": "Bu (⊥ b)", "relative_intensity": 0, "raman_active": false, "kinetic_energy": "F 54%, Cr 42%", "motion": "stretches Cr–F"}, {"frequency_cm-1": 575, "symmetry": "Au (∥ b)", "relative_intensity": 9, "raman_active": false, "kinetic_energy": "F 51%, Cr 45%", "motion": "stretches Cr–F"}, {"frequency_cm-1": 611, "symmetry": "Bg", "relative_intensity": null, "raman_active": true, "kinetic_energy": "F 100%", "motion": "stretches Cr–F"}, {"frequency_cm-1": 612, "symmetry": "Ag", "relative_intensity": null, "raman_active": true, "kinetic_energy": "F 100%", "motion": "stretches Cr–F"}, {"frequency_cm-1": 643, "symmetry": "Bu (⊥ b)", "relative_intensity": 14, "raman_active": false, "kinetic_energy": "F 53%, Cr 44%", "motion": "stretches Cr–F"}, {"frequency_cm-1": 644, "symmetry": "Au (∥ b)", "relative_intensity": 0, "raman_active": false, "kinetic_energy": "F 54%, Cr 44%", "motion": "stretches Cr–F"}, {"frequency_cm-1": 722, "symmetry": "Bu (⊥ b)", "relative_intensity": 15, "raman_active": false, "kinetic_energy": "H 92%", "motion": "turns HF groups"}, {"frequency_cm-1": 732, "symmetry": "Au (∥ b)", "relative_intensity": 3, "raman_active": false, "kinetic_energy": "H 95%", "motion": "turns HF groups"}, {"frequency_cm-1": 732, "symmetry": "Ag", "relative_intensity": null, "raman_active": true, "kinetic_energy": "H 97%", "motion": "turns HF groups"}, {"frequency_cm-1": 774, "symmetry": "Bg", "relative_intensity": null, "raman_active": true, "kinetic_energy": "H 97%", "motion": "turns HF groups"}, {"frequency_cm-1": 786, "symmetry": "Bu (⊥ b)", "relative_intensity": 8, "raman_active": false, "kinetic_energy": "H 95%", "motion": "turns HF groups"}, {"frequency_cm-1": 817, "symmetry": "Bg", "relative_intensity": null, "raman_active": true, "kinetic_energy": "H 97%", "motion": "turns HF groups"}, {"frequency_cm-1": 818, "symmetry": "Au (∥ b)", "relative_intensity": 3, "raman_active": false, "kinetic_energy": "H 93%", "motion": "turns HF groups"}, {"frequency_cm-1": 822, "symmetry": "Ag", "relative_intensity": null, "raman_active": true, "kinetic_energy": "H 97%", "motion": "turns HF groups"}, {"frequency_cm-1": 895, "symmetry": "Ag", "relative_intensity": null, "raman_active": true, "kinetic_energy": "H 97%", "motion": "turns HF groups"}, {"frequency_cm-1": 897, "symmetry": "Au (∥ b)", "relative_intensity": 7, "raman_active": false, "kinetic_energy": "H 97%", "motion": "turns HF groups"}, {"frequency_cm-1": 900, "symmetry": "Bu (⊥ b)", "relative_intensity": 3, "raman_active": false, "kinetic_energy": "H 97%", "motion": "turns HF groups"}, {"frequency_cm-1": 903, "symmetry": "Bg", "relative_intensity": null, "raman_active": true, "kinetic_energy": "H 97%", "motion": "turns HF groups"}, {"frequency_cm-1": 933, "symmetry": "Au (∥ b)", "relative_intensity": 0, "raman_active": false, "kinetic_energy": "H 95%", "motion": "turns HF groups"}, {"frequency_cm-1": 939, "symmetry": "Ag", "relative_intensity": null, "raman_active": true, "kinetic_energy": "H 97%", "motion": "turns HF groups"}, {"frequency_cm-1": 940, "symmetry": "Bg", "relative_intensity": null, "raman_active": true, "kinetic_energy": "H 96%", "motion": "turns HF groups"}, {"frequency_cm-1": 945, "symmetry": "Bu (⊥ b)", "relative_intensity": 2, "raman_active": false, "kinetic_energy": "H 97%", "motion": "turns HF groups"}, {"frequency_cm-1": 3079, "symmetry": "Au (∥ b)", "relative_intensity": 35, "raman_active": false, "kinetic_energy": "H 94%", "motion": "stretches H–F"}, {"frequency_cm-1": 3081, "symmetry": "Bu (⊥ b)", "relative_intensity": 100, "raman_active": false, "kinetic_energy": "H 94%", "motion": "stretches H–F"}, {"frequency_cm-1": 3096, "symmetry": "Ag", "relative_intensity": null, "raman_active": true, "kinetic_energy": "H 94%", "motion": "stretches H–F"}, {"frequency_cm-1": 3115, "symmetry": "Bg", "relative_intensity": null, "raman_active": true, "kinetic_energy": "H 94%", "motion": "stretches H–F"}, {"frequency_cm-1": 3338, "symmetry": "Bu (⊥ b)", "relative_intensity": 52, "raman_active": false, "kinetic_energy": "H 94%", "motion": "stretches H–F"}, {"frequency_cm-1": 3338, "symmetry": "Au (∥ b)", "relative_intensity": 84, "raman_active": false, "kinetic_energy": "H 94%", "motion": "stretches H–F"}, {"frequency_cm-1": 3349, "symmetry": "Bg", "relative_intensity": null, "raman_active": true, "kinetic_energy": "H 95%", "motion": "stretches H–F"}, {"frequency_cm-1": 3351, "symmetry": "Ag", "relative_intensity": null, "raman_active": true, "kinetic_energy": "H 95%", "motion": "stretches H–F"}]}, "ground_state": {"method": "r²SCAN+U", "program": "dft", "energy_above_hull_meV_per_atom": 0, "magnetic_order": "ferromagnetic", "kind_of_order_is_decided_in_this_method": false}, "notes_on_the_results": {"notes": ["Those differ slightly, which adds to the error of any difference between the runs, and can by itself fail a check.", "The second strongest line, at 3338 cm⁻¹, is 84% as strong as the strongest, so a small error could make them change places.", "The Born charges, as means over directions and each element's atoms, are 1.34 for Cs, 3.78 for Cr, 0.80 for H and −0.97 for F. A line's dipole needn't follow from the mean Born charges, since their principal values run from 0.36 to 1.65 for H and from −2.11 to −0.46 for F.", "A proton lies in a short hydrogen bond, which harmonic vibrations describe poorly.", "The remaining notes are on the crystal's structure and ground state.", "The magnetic order is undecided, since the lowest states are too close to rank with confidence."]}, "run_times": {"this_property": ["r²SCAN+U finite-difference Γ-point phonons with their ground state (34 atoms, 48 k-points, spin-polarised): 52 min on 16 vCPUs (AMD EPYC).", "r²SCAN+U single point with Berry-phase polarisation, 52 runs (34 atoms, 120 k-points, spin-polarised): 41 s to 5.6 min each on 16 vCPUs, summing to 1.7 h.", "HSE06 single point (34 atoms, 24 k-points, spin-polarised): 35 min on 16 vCPUs (AMD EPYC).", "HSE06 DFPT permittivity and Born charges with their ground state (34 atoms, 24 k-points, further k-points of its own for the field's response, spin-polarised): 28 min on 32 vCPUs (Intel Xeon).", "r²SCAN+U finite-difference Γ-point phonons with their ground state (34 atoms, 180 k-points, spin-polarised): 78 min on 16 vCPUs (AMD EPYC).", "Together these used 86 vCPU-hours."]}}